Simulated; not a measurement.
{"formula": "Sr2Ca3As4", "space_group": "P2_1/c", "property": "relaxed structure and formation energy", "method": {"name": "r²SCAN+rVV10", "program": "dft", "known_error": "On compounds with a large volume per atom in our tests, it missed measured formation enthalpies by 0.06 eV per atom and volumes by 1.7% on average. Its competing phases and elements may have used any of our builds. Put on one zero, their energies agreed within 0.13 meV per atom in nine of ten, but about one magnetic run in fifty ended in another state."}, "notes": ["A learned potential took the relaxation's first steps, and DFT finished it. No distortion of lower symmetry was looked for, except any that an order of spins or orbitals brings, so the crystal may be unstable against one.", "The hull is built from a list of measured and predicted phases of these elements, in the same method. Most of those were relaxed by a learned potential and then loosely by DFT, which in a few left the potential's cell as it was.", "A label such as Ca1 counts that element's sites, in the structure's order.", "The formation energy is relative to fcc Sr (ferromagnetic in r²SCAN+rVV10, unlike the real metal; the moments lower that metal by about 8 meV per Sr atom), fcc Ca and grey As.", "Our list of phases has no other structure of this formula, so none was compared."], "caution": "Some of these results are doubtful; see the notes after them.", "values": {"formation_energy_eV_per_atom": -1.378, "energy_above_hull_meV_per_atom": 0, "cohesive_energy_eV_per_atom": 3.91, "band_gap_eV": 0.68, "gap_is_direct": false, "least_direct_gap_eV": 0.8, "density_g_per_cm3": 4.14, "volume_Å3_per_atom": 26.5, "magnetic_order": "none", "dimensions_of_bonding": 3, "is_polar": false, "nearest_neighbours_Å": {"As–As": 2.53, "Ca–As": 2.88, "Sr–As": 3.07}, "neighbours": {"Sr": "7 As at 3.07 to 3.73 Å and 4 Ca at 3.47 to 3.79 Å [distorted SrAs₇ pentagonal bipyramid]", "Ca1": "6 As (2 at 3.08, 2 at 3.16 and 2 at 3.17 Å) [CaAs₆ octahedron, angles 85 to 95°]", "Ca2": "6 As at 2.88 to 3.37 Å", "As1": "1 As at 2.53 Å, 5 Ca at 3.02 to 3.37 Å and 3 Sr (1 at 3.28, 1 at 3.36 and 1 at 3.42 Å)", "As2": "4 Ca at 2.88 to 3.08 Å and 4 Sr (3 at 3.07 to 3.24 and 1 at 3.73 Å)"}, "shortest_distances_of_other_pairs_Å": {"Ca–Ca": 3.62}, "lowest_mixture_of_other_formulas": [{"formula": "Ca4As3", "space_group": "Pbam", "share_of_atoms": 0.518, "formation_energy_eV_per_atom": -1.383, "structure_is_from": "the Materials Project"}, {"formula": "Sr5As4", "space_group": "Cmce", "share_of_atoms": 0.333, "formation_energy_eV_per_atom": -1.361, "structure_is_by_analogy": true}, {"formula": "SrCaAs2", "space_group": "P6_3/mmc", "share_of_atoms": 0.148, "formation_energy_eV_per_atom": -1.303, "structure_is_from": "our own calculations"}], "energy_above_that_mixture_meV_per_atom": -14}, "structure": {"cell": {"a": 8.422, "b": 7.887, "c": 7.839, "beta": 113.66}, "sites": [["Sr", "4e", 0.3115, 0.1815, 0.451], ["Ca", "2a", 0, 0, 0], ["Ca", "4e", 0.2819, 0.6516, 0.2846], ["As", "4e", 0.0042, 0.1145, 0.6151], ["As", "4e", 0.3969, 0.5381, 0.6763]], "relaxed_in": "r²SCAN+rVV10", "before_relaxation": {"source": "a guess, made by putting other elements into another crystal's structure, and relaxing or resizing it with learned potentials", "space_group": "P2_1/c", "cell": {"a": 8.461, "b": 7.938, "c": 7.868, "beta": 113.51}, "sites": [["Sr", "4e", 0.3142, 0.1851, 0.4493], ["Ca", "2a", 0, 0, 0], ["Ca", "4e", 0.2784, 0.6527, 0.2839], ["As", "4e", 0.0054, 0.1146, 0.615], ["As", "4e", 0.3968, 0.5384, 0.6773]]}}, "notes_on_the_results": {"notes": ["With a gap as narrow as this crystal's, r²SCAN+rVV10 can put the wrong valley lowest, as it does in Ge.", "Through its 7 As, Sr shares faces with 2 Sr and 6 Ca, edges with 3 Sr and 2 Ca, and corners with 6 Sr and 9 Ca. Through its 6 As, Ca1 shares faces with 4 Sr and 4 Ca, and corners with 8 Sr and 10 Ca (Ca–As–Ca 123 to 140°). Through its 6 As, Ca2 shares faces with 4 Sr and 2 Ca, edges with 2 Sr and 4 Ca, and corners with 5 Sr and 7 Ca (Ca–As–Ca 133 to 142°).", "The relaxed crystal is itself among the listed phases, one built by analogy with a form of Sr₂Ca₃Bi₄.", "No moments survive from a start with parallel spins.", "The band gap is indirect, from a point near k = (0.01, 0, −0.36) to a point near k = (0.01, 0.47, −0.01). The least direct gap lies at a point near k = (0.01, 0.03, 0.43). Here k is in the reciprocal axes of the conventional cell.", "At its size, the gap in r²SCAN+rVV10 is typically 20 to 40% too narrow, by our tests, and can be under half the real one."]}, "run_times": {"relaxation_and_ground_state": ["The learned potential PET-MAD, first guess at the structure, which DFT may not use (18 atoms): 11 s on 4 vCPUs (AMD EPYC).", "r²SCAN+rVV10 single point, 2 runs (18 atoms): 9 s (3×3×3 k-mesh, spin-polarised) and 14 s (90 k-points) on 16 vCPUs (AMD EPYC).", "r²SCAN+rVV10 relaxation (18 atoms, 40 k-points, 6 steps): 17 s on 16 vCPUs (AMD EPYC).", "r²SCAN+rVV10 single point with band energies, 6 runs (18 atoms, 48 k-points): from 9 s (bands at 15 k-points) to 28 s (bands at 113 k-points) on 16 vCPUs (AMD EPYC), summing to 95 s.", "Together these used 37 vCPU-minutes."]}}